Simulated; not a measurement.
{"molecule": "PdF3", "what": "The cross section and rate for the ionisation of palladium trifluoride by electrons, with its polarisability, in the gas", "formula": "F3Pd", "about": "Each species is calculated as one molecule in vacuum, in its lowest form found. Molecules are chosen to fill series, and some have never been made.", "series": ["The ions of MF3, in the gas", "The ions of PdFₙ, in the gas"], "method": {"structure": "The lowest form found of the neutral, a doublet, from starts that the learned potential OrbMol-v2 proposed. It was relaxed in ωB97X-D3(BJ), in PySCF.", "cross_section": "The binary-encounter-Bethe (BEB) model of Kim and Rudd (Phys. Rev. A 50, 3954), a formula with no fitted constant, on the binding and kinetic energies of Hartree–Fock orbitals from PySCF 2.15.1. Those are in def2-TZVP. The level with the largest share (79%) of the orbital that ωB97X-D3(BJ)'s ion lacks is moved to ωB97M-V's vertical ionisation energy, as is any that lies above that, and the others keep Hartree–Fock's energies, which are often too deep. The rates depend strongly on those levels, so they're rougher than the peak. It's the total over all the ions that a collision gives, but leaves out excitation followed by autoionisation. Orbitals of like energies are listed together. Atoms beyond Ne have that basis uncontracted, and SBKJC core potentials, after Huo and Kim (Chem. Phys. Lett. 319, 576). Ionisation from those cores is left out.", "on_G₀W₀'s_levels": "The same sum, on ωB97X-D3(BJ)'s orbitals in that basis, with their binding energies from PySCF's G₀W₀ (density-fitted, by analytic continuation), and with no level moved. Each estimates a band of the photoelectron spectrum, without spin–orbit coupling, though beyond about 20 eV a real band often breaks up into satellites. Levels that DFT puts deeper than 40 eV only keep DFT's energies, and are marked so. A level's make-up is Löwdin's, in the free atoms' orbitals. Each spin has levels of its own, which only roughly stand for the ion's multiplets.", "dipole_and_polarisability": "ωB97M-V without its VV10 term, in PySCF, with all electrons in x2c-TZVPPall and diffuse functions. The polarisability is the electronic part alone, from the dipole in small static fields."}, "checks_against_measurements": ["On 1 measured peak cross section of a transition metal's compound, BEB on Hartree–Fock's levels is off by 0.30 Å² (2.0%), but that is too few to judge. BEB on G₀W₀'s levels is off by 9.7%.", "The rates, and the cross sections away from the peak, aren't checked.", "On 23 measured first photoelectron bands of transition metals' compounds (mostly closed shells), G₀W₀ is off by a mean of 0.25 eV (2.6%) and at most 0.7 eV, which passes the limit of 5% that was set beforehand. Their deeper levels aren't checked.", "On 16 measured polarisabilities (of hydrides, halides, three metallocenes and OsO4), ωB97M-V is off by a mean of 0.31 Å³ (3.6%), which passes the limit of 6% that was set beforehand, as do its trends. It had no case like this one, so this counts as unchecked."], "doubts": ["Some of these results are doubtful; see the notes after them."], "vertical_ionisation_energy_eV": {"ωB97M-V": 12.78, "PBE0-D3(BJ)": 12.43, "r²SCAN-D4": 11.85, "B2GP-PLYP-D3(BJ)": 13.63, "CCSD(T)": 12.75}, "Hartree–Fock_orbitals_[binding_eV,kinetic_eV,electrons]": [[14.2, 75.5, 1], [14.8, 98.1, 1, "moved to the ionisation energy"], [15.3, 97.1, 1], [15.7, 83.9, 2], [15.7, 95.9, 1], [16.5, 86.1, 3], [16.6, 75.9, 1], [17.0, 85.2, 3], [17.6, 89.1, 1], [18.4, 87.6, 2], [18.8, 88.5, 1], [19.5, 81.2, 1], [20.6, 83.5, 2], [21.0, 82.4, 3], [21.4, 80.4, 1], [23.1, 89.0, 1], [41.3, 106.1, 3], [42.2, 105.4, 2], [45.7, 111.3, 1], [72.5, 71.0, 2], [74.0, 71.4, 1], [76.1, 70.8, 2], [77.7, 71.6, 1], [112.9, 45.1, 1], [115.9, 45.0, 1], [715.6, 1013.5, 6]], "BEB_cross_section_Å²": {"15 eV": 0.0526, "20 eV": 0.745, "30 eV": 2.81, "50 eV": 5.15, "70 eV": 6.19, "100 eV": 6.74, "200 eV": 6.36, "500 eV": 4.31, "1000 eV": 2.77}, "its_peak": {"eV": 120, "Å²": 6.81}, "BEB_rate_coefficient_for_Maxwellian_electrons_m³_per_s": {"kT = 2 eV": {"value": 1.5e-17, "with_the_methods'_highest_and_lowest_ionisation_energies": [1.3e-17, 1.9e-17]}, "kT = 3 eV": {"value": 2.6e-16, "with_the_methods'_highest_and_lowest_ionisation_energies": [2.4e-16, 2.9e-16]}, "kT = 5 eV": {"value": 3.1e-15, "with_the_methods'_highest_and_lowest_ionisation_energies": [3e-15, 3.3e-15]}, "kT = 10 eV": {"value": 2.6e-14, "with_the_methods'_highest_and_lowest_ionisation_energies": [2.6e-14, 2.7e-14]}}, "on_G₀W₀'s_levels": {"G₀W₀_levels_[binding_eV,kinetic_eV,electrons,make-up]": [[12.7, 100.4, 1, "59% F 2p, 40% Pd 4d"], [13.1, 97.5, 2, "62% F 2p, 36% Pd 4d"], [13.2, 81.8, 2, "55% Pd 4d, 37% F 2p"], [13.4, 97.2, 2, "65% F 2p, 34% Pd 4d"], [14.3, 80.5, 1, "96% F 2p"], [14.3, 90.6, 2, "98% F 2p"], [15.3, 84.9, 3, "97% F 2p"], [15.5, 85.5, 2, "98% F 2p"], [15.7, 76.5, 1, "64% F 2p, 35% Pd 4d"], [15.9, 80.4, 2, "62% Pd 4d, 38% F 2p"], [16.4, 83.5, 2, "54% F 2p, 43% Pd 4d"], [17.3, 77.0, 2, "58% Pd 4d, 42% F 2p"], [17.7, 78.7, 1, "62% Pd 4d, 37% F 2p"], [18.1, 83.5, 2, "61% F 2p, 33% Pd 4d"], [35.7, 107.5, 4, "94% F 2s"], [36.5, 108.0, 2, "94% F 2s"], [65.2, 71.3, 4, "100% Pd 4p", "DFT's"], [66.3, 71.3, 2, "100% Pd 4p", "DFT's"], [100.9, 45.6, 2, "99% Pd 4s", "DFT's"], [674.0, 1012.9, 6, "100% F 1s", "DFT's"]], "BEB_cross_section_Å²": {"15 eV": 0.248, "20 eV": 1.72, "30 eV": 4.36, "50 eV": 7.06, "70 eV": 8.16, "100 eV": 8.66, "200 eV": 7.91, "500 eV": 5.24, "1000 eV": 3.34}, "its_peak": {"eV": 110, "Å²": 8.68}, "BEB_rate_coefficient_for_Maxwellian_electrons_m³_per_s": {"kT = 2 eV": 4.3e-17, "kT = 3 eV": 6.1e-16, "kT = 5 eV": 5.9e-15, "kT = 10 eV": 4.2e-14}, "agreement": "Its first level, at 12.67 eV, is 1% below ωB97M-V's vertical ionisation energy without its spin–orbit shift. Its peak is 27% above that on Hartree–Fock's levels, and its rate at kT = 3 eV is 133% above theirs."}, "in_ωB97M-V": {"dipole_moment_D": 2.94, "mean_polarisability_Å³": 5.66}, "atoms_in_ωB97X-D3(BJ)_Å": "Pd 0.000 0.000 0.000; F -0.241 1.402 -1.196; F -1.564 0.309 0.901; F 1.738 -0.313 -0.486", "notes_on_the_results": {"doubts": ["The double hybrid lies 0.85 eV outside the other functionals' range for the vertical ionisation energy. Either side may be wrong, as where one determinant describes a species badly.", "In the reference determinant of CCSD(T), PdF3⁺ at the neutral's structure is a mixture of spins (⟨S²⟩ is 2.34, against 2.00 for a pure triplet), which makes CCSD(T) and B2GP-PLYP-D3(BJ) less sure.", "In B2GP-PLYP-D3(BJ), PdF3⁺ at the neutral's structure slid away from the electronic state that it started in."]}, "run_times": ["ωB97X-D3(BJ) relaxations of a neutral species, with its vibrations, and its single points in four functionals and with spin–orbit coupling, and its ions at that structure, its Hartree–Fock orbitals and its dipole in small fields, in PySCF (4 atoms): 730 s on 4 vCPUs (AMD EPYC).", "ωB97X-D3(BJ) single points of a neutral and its cation, with the neutral's Hartree–Fock orbitals and G0W0 levels, in PySCF (4 atoms): 43 s on 4 vCPUs (AMD EPYC)."]}